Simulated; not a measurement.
{"title": "HF turning OH into H₂O, on bare monoclinic ZrO₂(-111) (after 1 HF)", "sort": "an anion's removal by an acid", "process": "chemical etching, by neutral molecules or atoms in a vacuum, with no ions, light or solvent", "equation": "*Zr + *OH + HF(g) → *Zr–F + H₂O(g)", "notation": "A star marks an atom that is bound to the rest of the solid, a dot a dangling bond, and (g) one molecule or atom in the gas. A cation is written with every halogen that touches it, shared ones included, and without its other anions, so that isn't its valence.", "surface": "bare monoclinic ZrO₂(-111). The surface had already been through *Zr + *O + HF(g) → *Zr–F + *O–H. Each earlier step gave the lowest such product that a search found, whatever its barrier.", "molecules": ["HF, hydrogen fluoride"], "series": [{"series": "A molecule parts over two of the surface's atoms (the etchant: HF; the proton's relay: none; the earlier steps: 1 × HF on one anion; the atoms to which its halves are drawn: a cation and OH)", "what_changes": "the surface and its site", "here": "bare monoclinic ZrO₂(-111); Zr and OH"}, {"series": "A molecule parts over two of the surface's atoms (the etchant: HX; the proton's relay: none; the surface: bare monoclinic ZrO₂(-111); the earlier steps: 1 × HX on one O; the atoms to which its halves are drawn: Zr and OH)", "what_changes": "the halogen X", "here": "F"}], "method": {"slab": "The slab was cut from the bulk crystal, with 3 trilayers, of which the lowest is held. Its back is bare and relaxed. For this record DFT relaxed all but the 36 held atoms of the slab's 110 (Zr₃₆HO₇₂F), in a periodic cell of 11.97 by 12.18 Å at 114° (1.33 nm²) that is 25 Å high.", "dft": "Plane-wave PAW DFT, with a cutoff of 570 eV (around which the plane waves fade out), the Γ point alone, Gaussian smearing of 0.01 eV and a dipole correction. Each gas is one molecule in a box, at the same cutoff. Structures were converged on r²SCAN+rVV10's own forces, to 0.03 eV/Å unless a doubt says otherwise, by our optimiser, in which a learned potential only chooses the next point. Each energy is then a single point with a search for lower electronic states, magnetic ones included. The values in HSE06-D3(BJ), rev-vdW-DF2, RPBE and ωB97M-V are such single points on r²SCAN+rVV10's structures, and not those methods' own minima or saddles. RPBE has no dispersion term, so can put a state that dispersion binds, as it does a large adsorbed molecule, far too high.", "search": "Paths were searched with the potential PET-MAD (PET-MAD-S 1.6, learned from r²SCAN without spin), with D3(BJ) added. From 3 choices of reacting atoms it relaxed 104 poses with the bonds half made, tried to climb from 10 of them to saddles, and drove the bonds from 10 other starts, and found 17 paths, repeats included. The choices were of these sorts: over two bonded atoms; over two atoms that aren't bonded. One of the lowest paths was then tried in DFT. A lower path, or another reaction altogether, may exist. Any barrier between the gas and the path's start wasn't searched for in DFT. Beside those counts, a second search from 28 new starts, with another learned potential, offered DFT two further paths. DFT also relaxed an adsorbed form that an earlier search had met on this surface, for this step or another. That gave the adsorbed complex. DFT also relaxed another form of the surface before the step, which a separate search for this surface's adsorbed forms had reached.", "zero_point_terms": "They are harmonic, from the vibrations of 11 atoms at and around the reacting bonds, with all the others held."}, "known_errors": ["This sort of step hasn't been checked against measurements. Where 17 saddles from the same search were set against experiments, mostly for small molecules on silicon and metals, r²SCAN+rVV10's energy from the gas was off by 0.38 eV on average (70% of their mean size), and too low in 16.", "In a random 44 steps with a whole barrier, a harder search from another seed moved that by a mean 0.04 eV (3%), and lowered no highest saddle by over 0.05 eV, but in two it found only a barrier 0.3 or 0.5 eV (5 or 48%) higher. Of eight with a partial or stray path, it lowered one by 1.05 eV (75% of those barriers' mean). Of 11 with no barrier, it gave a saddle in one. ", "Energies are electronic ones, extrapolated to no smearing, with no zero-point, thermal or entropy terms and no spin–orbit coupling. They hold for this slab and coverage, and the slab's size wasn't varied for this case.", "A surface that earlier steps prepared may not be in its lowest form. "], "doubts": ["Some of these results are doubtful; see the notes after them."], "reacting_bonds": {"mechanism_searched": "The molecule's F goes to Zr. Its H goes to OH, which leaves as H₂O.", "site_and_mechanism": "over two bonded atoms", "bonds_to_form": ["Zr99–F111", "O106–H112"], "bonds_to_break": ["F111–H112"], "bonds_free_to_break_or_stay": ["O106–Zr82", "O106–Zr99"]}, "outcome": "No barrier was found along this path. DFT followed it downhill to the reacted state. It starts 0.18 eV below the reactants apart, with the gas's nearest atom 2.6 Å from one of the surface's. The gas can also stay whole, as the adsorbed complex, and the barrier from that is unknown. The step's largest rise is from the path's end to the products apart. Once what leaves is taken away, F109 moves by 2.2 Å and bonds to Zr83. No path with both motions was calculated, and one may rise higher.", "values": [{"quantity": "barrier from the path's start to its end", "definition": "No saddle was found, in r²SCAN+rVV10. The other methods didn't test that.", "eV": {"r²SCAN+rVV10": 0.0}}, {"quantity": "largest rise", "definition": "Each method's own largest rise from one state to a later one, between the reactants and the products, among the states that it calculated. In r²SCAN+rVV10 it's from the path's end to the products apart.", "eV": {"r²SCAN+rVV10": 0.77, "HSE06-D3(BJ)": 0.86, "rev-vdW-DF2": 0.69, "RPBE": 0.24, "ωB97M-V": 0.69}, "agreement": "The slab's 4 methods with dispersion span 0.17 eV, or 22% of r²SCAN+rVV10's value.", "zero_point_term_to_add_eV": {"r²SCAN+rVV10": -0.13}}, {"quantity": "adsorption energy", "definition": "The energy of the adsorbed complex less that of the reactants apart. It's negative where the gas binds, before it reacts. Only places near the reacting sites were searched.", "eV": {"r²SCAN+rVV10": -1.24, "HSE06-D3(BJ)": -1.11, "rev-vdW-DF2": -1.08, "RPBE": -0.63, "ωB97M-V": -1.18}, "agreement": "The slab's 4 methods with dispersion agree on the sign, and span 0.16 eV, or 13% of r²SCAN+rVV10's value. RPBE, without dispersion, has the same sign as r²SCAN+rVV10.", "zero_point_term_to_add_eV": {"r²SCAN+rVV10": 0.04}}, {"quantity": "reaction energy", "definition": "The energy of the products apart less that of the reactants apart. It's negative where the step releases energy. The surface after was relaxed from this path's end, and may not be in its lowest form.", "eV": {"r²SCAN+rVV10": -0.46, "HSE06-D3(BJ)": -0.27, "rev-vdW-DF2": -0.38, "RPBE": -0.4, "ωB97M-V": -0.43}, "agreement": "The slab's 4 methods with dispersion agree on the sign, and span 0.19 eV, or 41% of r²SCAN+rVV10's value. RPBE, without dispersion, has the same sign as r²SCAN+rVV10.", "zero_point_term_to_add_eV": {"r²SCAN+rVV10": -0.01}}, {"quantity": "reaction energy to the lowest product found"}, {"quantity": "reaction energy before anything leaves", "definition": "The energy of the path's end less that of the reactants apart.", "eV": {"r²SCAN+rVV10": -1.23, "HSE06-D3(BJ)": -1.13, "rev-vdW-DF2": -1.07, "RPBE": -0.64, "ωB97M-V": -1.12}, "agreement": "The slab's 4 methods with dispersion agree on the sign, and span 0.16 eV, or 13% of r²SCAN+rVV10's value. RPBE, without dispersion, has the same sign as r²SCAN+rVV10.", "zero_point_term_to_add_eV": {"r²SCAN+rVV10": 0.12}}, {"quantity": "desorption energy of what leaves", "definition": "The energy of the products apart less that of the path's end. It includes the surface's relaxation afterwards, and no barrier to it was searched for.", "eV": {"r²SCAN+rVV10": 0.77, "HSE06-D3(BJ)": 0.86, "rev-vdW-DF2": 0.69, "RPBE": 0.24, "ωB97M-V": 0.69}, "agreement": "The slab's 4 methods with dispersion agree on the sign, and span 0.17 eV, or 22% of r²SCAN+rVV10's value. RPBE, without dispersion, has the same sign as r²SCAN+rVV10.", "zero_point_term_to_add_eV": {"r²SCAN+rVV10": -0.13}}, {"quantity": "reaction energy, from a lower form of the surface", "definition": "The reaction energy to the lowest product found, but counted from another form of the surface before the step, which lies 0.07 eV lower in r²SCAN+rVV10 (with Zr84–F109 and Zr89–F109 formed, and Zr88–F109 parted). This case's series take this value.", "eV": {"r²SCAN+rVV10": -0.49, "HSE06-D3(BJ)": -0.42, "rev-vdW-DF2": -0.46, "RPBE": -0.55, "ωB97M-V": -0.46}, "agreement": "The slab's 4 methods with dispersion agree on the sign, and span 0.07 eV, or 14% of r²SCAN+rVV10's value. RPBE, without dispersion, has the same sign as r²SCAN+rVV10."}], "states": {"about": "All of these are r²SCAN+rVV10's, unless a key names another method. An atom's number is its place in the cell, and a bonded neighbour is any atom within about 1.3 times the sum of the covalent radii, which at a saddle can be a mere contact. Energies count from the surface before the step, with any arriving gas far away. Stiff vibrations are the harmonic ones above 1300 cm⁻¹, of the atoms around the reacting bonds alone. A slab's gap and edges are those of the whole thin slab at its k-points, surface states and underside included, so they aren't the material's own. Where a molecule has no bound empty level, its LUMO is a state of its box. The dipole is the whole cell's, and is positive where its positive end is on top.", "in_order": [{"state": "the surface before the step", "is": "a minimum", "lengths_Å": {"O106–Zr82": 2.21, "O106–Zr99": 2.16}, "stiff_vibrations_per_cm": [3605], "bonded_neighbours_Å": {"Zr82": "O85 2.07, O103 2.09, O76 2.19, O75 2.20, O64 2.21, O79 2.21, O106 2.21", "Zr99": "O75 2.01, O96 2.03, O78 2.13, O106 2.16, O105 2.22, O102 2.27", "O106": "H110 0.97, Zr99 2.16, Zr82 2.21"}, "bader_charges_e": {"Zr82": 2.68, "Zr99": 2.68, "O106": -1.3}, "gap_eV": {"r²SCAN+rVV10": 4.18, "HSE06-D3(BJ)": 5.27}, "band_edges_from_the_vacuum_eV": {"r²SCAN+rVV10": {"highest_filled": -7.04, "lowest_empty": -2.86}, "HSE06-D3(BJ)": {"highest_filled": -7.74, "lowest_empty": -2.47}}, "dipole_e_Å": -0.12}, {"state": "the arriving gas", "is": "a molecule of HF", "lengths_Å": {"F111–H112": 0.92}, "stiff_vibrations_per_cm": [4095], "bonded_neighbours_Å": {"F111": "H112 0.92", "H112": "F111 0.92"}, "bader_charges_e": {"F111": -0.72, "H112": 0.72}, "homo_lumo_gap_eV": {"r²SCAN+rVV10": 9.73, "HSE06-D3(BJ)": 10.74}}, {"state": "the adsorbed complex", "is": "a minimum off the path, the lowest that was found with the gas whole, which may lie at another site", "energy_eV": -1.24, "lengths_Å": {"F111–H112": 1.05, "F111–Zr93": 2.22, "H112–F109": 1.27}, "stiff_vibrations_per_cm": [1963, 3824], "bonded_neighbours_Å": {"Zr93": "O86 2.08, O72 2.09, O105 2.13, O96 2.20, O81 2.23, O100 2.27, F111 2.22", "F109": "Zr88 2.11", "F111": "H112 1.05, Zr93 2.22", "H112": "F111 1.05"}, "bader_charges_e": {"Zr93": 2.71, "F109": -0.77, "F111": -0.77, "H112": 0.74, "sum over the atoms from the gas": -0.03}, "gap_eV": {"r²SCAN+rVV10": 4.16, "HSE06-D3(BJ)": 5.25}, "dipole_e_Å": -0.04, "other_bonds_since_the_reactants": "Zr93–F111 formed"}, {"state": "the path's start", "is": "no minimum, but the point from which DFT's free relaxation began, as the potential's search placed it", "energy_eV": -0.18, "lengths_Å": {"Zr99–F111": 3.92, "O106–H112": 2.56, "F111–H112": 0.92, "O106–Zr82": 2.25, "O106–Zr99": 2.17}}, {"state": "the path's end", "is": "a minimum", "energy_eV": -1.23, "lengths_Å": {"Zr99–F111": 1.96, "O106–H112": 0.97, "F111–H112": 2.14, "O106–Zr82": 2.3, "O106–Zr99": 2.48}, "stiff_vibrations_per_cm": [1656, 2627, 3759], "bonded_neighbours_Å": {"Zr82": "O85 2.08, O103 2.10, O76 2.14, O75 2.14, O64 2.16, O79 2.21, O106 2.30", "Zr99": "F111 1.96, O96 2.05, O78 2.11, O75 2.15, O105 2.19, O102 2.33, O106 2.48", "O106": "H112 0.97, H110 1.03, Zr82 2.30, Zr99 2.48", "F111": "Zr99 1.96", "H112": "O106 0.97"}, "bader_charges_e": {"Zr82": 2.67, "Zr99": 2.71, "O106": -1.29, "F111": -0.73, "H112": 0.64}, "gap_eV": {"r²SCAN+rVV10": 4.19, "HSE06-D3(BJ)": 5.28}, "dipole_e_Å": -0.18}, {"state": "the surface after the step", "is": "a minimum", "lengths_Å": {"Zr99–F111": 2.15}, "bonded_neighbours_Å": {"Zr82": "O85 2.07, O103 2.07, O64 2.16, O76 2.19, O79 2.19, O75 2.25, F111 2.17", "Zr99": "O75 1.99, O78 2.11, O96 2.16, O105 2.17, O102 2.20, F111 2.15", "F111": "Zr99 2.15, Zr82 2.17"}, "bader_charges_e": {"Zr82": 2.69, "Zr99": 2.69, "F111": -0.78}, "gap_eV": {"r²SCAN+rVV10": 4.16, "HSE06-D3(BJ)": 5.24}, "band_edges_from_the_vacuum_eV": {"r²SCAN+rVV10": {"highest_filled": -6.96, "lowest_empty": -2.8}, "HSE06-D3(BJ)": {"highest_filled": -7.64, "lowest_empty": -2.4}}, "dipole_e_Å": -0.05, "other_bonds_since_the_reactants": "Zr82–F111 and Zr83–F109 formed"}, {"state": "the leaving gas", "is": "a molecule of H₂O", "lengths_Å": {"O106–H112": 0.96}, "stiff_vibrations_per_cm": [1642, 3811, 3912], "bonded_neighbours_Å": {"O106": "H112 0.96, H110 0.96", "H112": "O106 0.96"}, "bader_charges_e": {"O106": -1.14, "H112": 0.57}, "homo_lumo_gap_eV": {"r²SCAN+rVV10": 7.22, "HSE06-D3(BJ)": 7.97}}]}, "structures": {"about": "Positions in Å of the reacting groups and the atoms that hold them, with the vacuum along +z. The minima and saddles are r²SCAN+rVV10's. The slab is periodic in its plane, so two bonded atoms may be printed a cell apart.", "the path's start": "O64 1.78 1.89 11.10; O75 -0.30 2.59 12.38; O76 2.57 -0.05 12.64; O78 -3.05 3.62 12.65; O79 2.43 3.73 12.88; Zr82 1.52 1.76 13.29; O85 0.26 0.19 13.81; O96 -0.03 5.14 13.51; Zr99 -1.28 3.58 13.84; O102 -2.41 1.66 14.29; O103 3.30 1.73 14.36; O105 -2.36 5.44 14.36; O106 0.41 2.79 14.95; H110 0.93 3.53 15.32; F111 -1.18 3.14 17.73; H112 -0.47 2.70 17.35", "the path's end": "O64 1.81 1.88 11.07; O75 -0.25 2.57 12.45; O76 2.58 -0.07 12.61; O78 -3.06 3.64 12.69; O79 2.44 3.71 12.88; Zr82 1.56 1.72 13.21; O85 0.30 0.20 13.87; O96 -0.03 5.14 13.57; Zr99 -1.37 3.64 13.95; O102 -2.41 1.57 14.19; O103 3.33 1.70 14.34; O105 -2.39 5.54 14.31; O106 0.72 2.83 15.03; H110 1.17 3.71 15.31; F111 -1.57 3.50 15.89; H112 0.30 2.45 15.81"}, "notes_on_the_results": {"doubts": ["By the surface after the step, Zr83–F109 formed too. The equation doesn't show that, and the energies include it."]}, "run_times": ["search for the lowest product with the learned potential PET-MAD and D3(BJ) (110 atoms): 332 s on 16 vCPUs (AMD EPYC).", "r²SCAN+rVV10 relaxation, with the learned potential PET-MAD choosing the steps, 13 runs (108 to 112 atoms): 55 to 185 s each on 16 vCPUs (AMD EPYC, AMD EPYC 9755, Intel Xeon, Intel Xeon 6975P-C).", "r²SCAN+rVV10 single point, with a search for lower electronic states, 15 runs (108 to 112 atoms): 101 to 203 s each on 16 vCPUs (AMD EPYC, AMD EPYC 9755, Intel Xeon).", "r²SCAN+rVV10 relaxation of a molecule in the DFT code, with the learned potential PET-MAD choosing the steps, 2 runs (2 to 3 atoms): 11 to 25 s each on 8 vCPUs (AMD EPYC).", "r²SCAN+rVV10 single point of a molecule in the DFT code, with a search for lower electronic states, 2 runs (2 to 3 atoms): 17 to 22 s each on 8 vCPUs (AMD EPYC).", "relaxations with the learned potential PET-MAD and D3(BJ) (110 atoms): 343 s on 8 vCPUs (AMD EPYC).", "search for the step's paths with the learned potential PET-MAD and D3(BJ) (112 atoms): 1,582 s on 16 vCPUs (AMD EPYC).", "starts for a second search with the learned potential PET-MAD and D3(BJ) (112 atoms): 467 s on 8 vCPUs (AMD EPYC).", "searches for saddles and their ends with a learned potential, and not DFT (112 atoms): 34 s on one shared H100.", "single points on a second search's paths with the learned potential PET-MAD and D3(BJ) (112 atoms): 163 s on 4 vCPUs (AMD EPYC).", "r²SCAN+rVV10 search for saddles and their ends in the DFT code, with the learned potential PET-MAD choosing the steps (112 atoms): 297 s on 16 vCPUs (AMD EPYC).", "rev-vdW-DF2 single point, with a search for lower electronic states, 3 runs (109 to 110 atoms): 65 to 94 s each on 16 vCPUs (AMD EPYC, AMD EPYC 9755).", "RPBE single point, with a search for lower electronic states, 3 runs (109 to 110 atoms): 56 to 73 s each on 16 vCPUs (AMD EPYC, AMD EPYC 9755, Intel Xeon).", "HSE06-D3(BJ) single point, with a search for lower electronic states, 2 runs (109 to 110 atoms): 17 s each on one H100.", "ωB97M-V single point, with a search for lower electronic states, 3 runs (109 to 110 atoms): 47 to 48 s each on one H100.", "rev-vdW-DF2 single point of a molecule in the DFT code, with a search for lower electronic states, 2 runs (2 to 3 atoms): 9 to 30 s each on 8 vCPUs (AMD EPYC, Intel Xeon).", "RPBE single point of a molecule in the DFT code, with a search for lower electronic states, 2 runs (2 to 3 atoms): 6 to 16 s each on 8 vCPUs (AMD EPYC, Intel Xeon).", "HSE06-D3(BJ) single point of a molecule in the DFT code, with a search for lower electronic states, 2 runs (2 to 3 atoms): 12 to 21 s each on 8 vCPUs (AMD EPYC).", "ωB97M-V single point of a molecule in the DFT code, with a search for lower electronic states, 2 runs (2 to 3 atoms): 30 to 68 s each on 8 vCPUs (AMD EPYC).", "HSE06-D3(BJ) single point, with a search for lower electronic states (110 atoms): 16 s on one H200.", "rev-vdW-DF2 single points on 3 structures in the DFT code, with a search for lower electronic states (112 atoms): 185 s on 16 vCPUs (Intel Xeon 6975P-C).", "RPBE single points on 3 structures in the DFT code, with a search for lower electronic states (112 atoms): 170 s on 16 vCPUs (Intel Xeon 6975P-C).", "HSE06-D3(BJ) single points on 3 structures in the DFT code, with a search for lower electronic states (112 atoms): 49 s on one H100.", "ωB97M-V single points on 3 structures in the DFT code, with a search for lower electronic states (112 atoms): 156 s on one H100.", "r²SCAN+rVV10 force constants by finite differences in the DFT code, 4 runs (109 to 112 atoms): 580 to 896 s each on 16 vCPUs (Intel Xeon, Intel Xeon 6975P-C).", "r²SCAN+rVV10 force constants by finite differences in the DFT code, 2 runs (2 to 3 atoms): 25 to 57 s each on 8 vCPUs (AMD EPYC)."]}